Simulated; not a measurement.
{"pair": "P–K", "atomic_numbers": [15, 19], "series": ["Short-range repulsion between P and another atom", "Short-range repulsion between K and another atom"], "about": "The energy of two neutral atoms as they're pushed together, over that of the separate atoms in the same method. It sets how an ion scatters and slows in plasma etching, sputtering and implantation. Each value is that of the lowest electronic state found with the nuclei at rest. A real collision can be too fast to stay in that state, and can eject electrons, and in a solid the neighbours change the last few eV.", "method": "All-electron calculations in PySCF, spin-unrestricted, with scalar relativity (spin-free X2C), Gaussian nuclei, density fitting and no spin–orbit coupling. The basis is Dyall's uncontracted all-electron triple-zeta one, to which we added even-tempered diffuse functions, and d and f functions in its gaps. It has no counterpoise correction. Of the functionals, r²SCAN is the main one, and only ωB97M-V has a term for dispersion.", "search": "At each distance r²SCAN searched the spins and the numbers of filled σ, π, δ and φ orbitals, in the like double-zeta basis, with real orbitals and the symmetry C2v. It moved one electron at a time, tried the neighbouring distances' configurations and orbitals, and tried opposite spins on the two atoms. The other methods ranked up to twelve of its configurations within 2 eV of its lowest, in that basis. Its own lowest few and each of theirs were then run in the triple-zeta basis, where each method gives its lowest. They all start from r²SCAN's orbitals, so they can miss a state that it puts higher or lacks, as where Hartree–Fock would part the two spins further, or slide into another of the same symmetry. No solution's stability was tested, so one may be a saddle point, and too high. For each free atom, up to eight within 2 eV were run in every method. A d-block atom was also run from every high-spin filling of its s and d orbitals, and of their hybrids. Under about 100 eV, Hartree–Fock then made a like search of its own for the pair, and gives the lower of its two results. MP2 and CCSD(T) weren't run on that search's states.", "correlated_methods": "CCSD(T) is unrestricted MP2 in the triple-zeta basis, plus the difference between CCSD(T) and MP2 in the double-zeta one, without its highest empty orbitals. For the pair it's the lowest over the configurations that are lowest in r²SCAN, ωB97M-V or MP2. A run with an amplitude over 0.6 has broken down, and isn't counted, for the pair or for an atom. CCSD(T) also needs the same Hartree–Fock determinant in both bases. So under 100 eV it isn't given where a jump in the difference between their MP2 correlation energies suggests otherwise, as at about 0.2% of points. MP2 and CCSD(T) correlate all 34 electrons.", "formulas": "ZBL, Kr–C and Molière aren't calculations of this pair. They're the general screened Coulomb formulas that simulators of sputtering and implantation use, with the last two on Firsov's screening length, as in SDTrimSP's manual (Mutzke et al., report IPP 2019-02).", "numerical_checks": "A sample of 89 pairs was searched again, about twice as widely. Atoms with open d shells are the hardest to search, and there is one such atom in 39 of those pairs, and two in 14. Of the sample's 1845 distances, the second search was over 0.05 eV lower at 5 (at worst by 0.08 eV, for Mg–La at 2.2 Å, or 4% of its energy of 2.11 eV), and the first at 4 (at worst by 0.12 eV, for Br–Zr at 2 Å, or 7.1% of its energy of -1.67 eV). At 24 test geometries of 12 pairs, a much finer grid, exact integrals on the same density, and dropping fewer nearly dependent functions each moved r²SCAN's repulsion by at most 0.004 eV, and at most 0.7%.", "lab_check": "This sort of pair hasn't been checked against measurements, which we have only for pairs of noble gases. Pairs of noble gases missed our check against 26 curves of 14 pairs, which were fitted to the scattering of fast beams between 1954 and 1974, and mostly come from one review (Leonas, Sov. Phys. Usp. 15, 266 (1973)). At the middles of those curves, from 0.4 to 78 eV, r²SCAN's closest approach is off by a mean 5.4% (the mark was 5%, the signed mean is +3.7% and the worst 13%), CCSD(T)'s by 5.4% and the ZBL formula's by 9.7%. In its changes between pairs, of a mean 0.61 Å, r²SCAN is off by 21% (the mark was a third), with the right sign in 219 of the 222 over 0.1 Å.", "doubts": ["Some of these results are doubtful; see the notes after them."], "free_atoms_in_r²SCAN": {"P": {"spin": 3, "highest_filled_level_eV": -6.68}, "K": {"spin": 1, "highest_filled_level_eV": -2.59}}, "energies_eV": [{"distance_Å": 0.15, "r²SCAN": 10121.3, "LDA": 10104.8, "PBE0": 10119.8, "ωB97M-V": 10124.4, "Hartree–Fock": 10133.9, "MP2": 10124.4, "CCSD(T)": 10125.4, "ZBL": 9765.3, "Kr–C": 10030.5, "Molière": 9616.1}, {"distance_Å": 0.2, "r²SCAN": 5811.7, "LDA": 5797.4, "PBE0": 5809.9, "ωB97M-V": 5813.7, "Hartree–Fock": 5820.6, "MP2": 5812.5, "CCSD(T)": 5813.5, "ZBL": 5648.8, "Kr–C": 5869.2, "Molière": 5658.8}, {"distance_Å": 0.25, "r²SCAN": 3673.8, "LDA": 3660.7, "PBE0": 3672.0, "ωB97M-V": 3675.3, "Hartree–Fock": 3681.7, "MP2": 3674.3, "CCSD(T)": 3675.4, "ZBL": 3546.7, "Kr–C": 3743.3, "Molière": 3655.0}, {"distance_Å": 0.3, "r²SCAN": 2524.1, "LDA": 2511.7, "PBE0": 2522.2, "ωB97M-V": 2525.1, "Hartree–Fock": 2532.2, "MP2": 2524.9, "CCSD(T)": 2525.9, "ZBL": 2352.6, "Kr–C": 2524.3, "Molière": 2515.8}, {"distance_Å": 0.35, "r²SCAN": 1796.0, "LDA": 1785.3, "PBE0": 1795.0, "ωB97M-V": 1796.8, "Hartree–Fock": 1806.7, "MP2": 1797.5, "CCSD(T)": 1798.7, "ZBL": 1624.9, "Kr–C": 1770.3, "Molière": 1812.6}, {"distance_Å": 0.4, "r²SCAN": 1271.8, "LDA": 1262.9, "PBE0": 1270.9, "ωB97M-V": 1272.3, "Hartree–Fock": 1279.9, "MP2": 1272.4, "CCSD(T)": 1273.2, "ZBL": 1158.3, "Kr–C": 1278.5, "Molière": 1350.4}, {"distance_Å": 0.45, "r²SCAN": 924.2, "LDA": 916.8, "PBE0": 923.6, "ωB97M-V": 924.6, "Hartree–Fock": 931.1, "MP2": 924.5, "CCSD(T)": 925.2, "ZBL": 847.1, "Kr–C": 944.9, "Molière": 1031.6}, {"distance_Å": 0.5, "r²SCAN": 691.4, "LDA": 685.1, "PBE0": 691.0, "ωB97M-V": 691.8, "Hartree–Fock": 697.7, "MP2": 691.6, "CCSD(T)": 692.1, "ZBL": 632.6, "Kr–C": 711.7, "Molière": 803.1}, {"distance_Å": 0.6, "r²SCAN": 418.4, "LDA": 413.2, "PBE0": 418.1, "ωB97M-V": 418.6, "Hartree–Fock": 424.1, "MP2": 418.7, "CCSD(T)": 418.8, "ZBL": 371.1, "Kr–C": 422.6, "Molière": 507.0}, {"distance_Å": 0.7, "r²SCAN": 275.5, "LDA": 270.9, "PBE0": 275.2, "ωB97M-V": 275.5, "Hartree–Fock": 280.4, "MP2": 276.0, "CCSD(T)": 275.8, "ZBL": 229.1, "Kr–C": 263.3, "Molière": 332.2}, {"distance_Å": 0.8, "r²SCAN": 188.0, "LDA": 184.9, "PBE0": 188.1, "ωB97M-V": 188.9, "Hartree–Fock": 193.0, "MP2": 189.5, "CCSD(T)": 189.5, "ZBL": 147.0, "Kr–C": 170.3, "Molière": 223.1}, {"distance_Å": 0.9, "r²SCAN": 127.6, "LDA": 124.4, "PBE0": 127.5, "ωB97M-V": 127.8, "Hartree–Fock": 133.4, "MP2": 127.9, "CCSD(T)": 128.3, "ZBL": 97.16, "Kr–C": 113.5, "Molière": 152.5}, {"distance_Å": 1.0, "r²SCAN": 82.75, "LDA": 80.01, "PBE0": 82.7, "ωB97M-V": 82.94, "Hartree–Fock": 87.76, "MP2": 83.16, "CCSD(T)": 83.52, "ZBL": 65.74, "Kr–C": 77.37, "Molière": 105.6}, {"distance_Å": 1.1, "r²SCAN": 53.19, "LDA": 50.89, "PBE0": 53.2, "ωB97M-V": 53.33, "Hartree–Fock": 57.76, "MP2": 53.69, "CCSD(T)": 54.0, "ZBL": 45.37, "Kr–C": 53.77, "Molière": 73.93}, {"distance_Å": 1.2, "r²SCAN": 34.32, "LDA": 32.37, "PBE0": 34.37, "ωB97M-V": 34.43, "Hartree–Fock": 38.46, "MP2": 34.9, "CCSD(T)": 35.17, "ZBL": 31.84, "Kr–C": 37.93, "Molière": 52.19}, {"distance_Å": 1.3, "r²SCAN": 22.4, "LDA": 20.7, "PBE0": 22.46, "ωB97M-V": 22.46, "Hartree–Fock": 26.18, "MP2": 23.01, "CCSD(T)": 23.23, "ZBL": 22.68, "Kr–C": 27.08, "Molière": 37.11}, {"distance_Å": 1.4, "r²SCAN": 14.84, "LDA": 13.34, "PBE0": 14.91, "ωB97M-V": 14.87, "Hartree–Fock": 18.34, "MP2": 15.47, "CCSD(T)": 15.65, "ZBL": 16.37, "Kr–C": 19.53, "Molière": 26.54}, {"distance_Å": 1.5, "r²SCAN": 10.01, "LDA": 8.655, "PBE0": 10.08, "ωB97M-V": 10.0, "Hartree–Fock": 13.27, "MP2": 10.64, "CCSD(T)": 10.77, "ZBL": 11.97, "Kr–C": 14.19, "Molière": 19.08}, {"distance_Å": 1.6, "r²SCAN": 6.884, "LDA": 5.638, "PBE0": 6.949, "ωB97M-V": 6.832, "Hartree–Fock": 9.915, "MP2": 7.492, "CCSD(T)": 7.577, "ZBL": 8.851, "Kr–C": 10.38, "Molière": 13.78}, {"distance_Å": 1.8, "r²SCAN": 3.427, "LDA": 2.335, "PBE0": 3.452, "ωB97M-V": 3.249, "Hartree–Fock": 6.002, "MP2": 3.939, "CCSD(T)": 3.927, "ZBL": 4.994, "Kr–C": 5.645, "Molière": 7.264}, {"distance_Å": 2.0, "r²SCAN": 1.802, "LDA": 0.831, "PBE0": 1.778, "ωB97M-V": 1.478, "Hartree–Fock": 3.889, "MP2": 2.184, "CCSD(T)": 2.075, "ZBL": 2.923, "Kr–C": 3.119, "Molière": 3.879}, {"distance_Å": 2.2, "r²SCAN": 0.296, "LDA": -0.232, "PBE0": 0.354, "ωB97M-V": 0.331, "Hartree–Fock": 1.895, "MP2": 0.792, "CCSD(T)": 0.753, "ZBL": 1.766, "Kr–C": 1.744, "Molière": 2.092}, {"distance_Å": 2.4, "r²SCAN": -0.577, "LDA": -0.972, "PBE0": -0.509, "ωB97M-V": -0.576, "Hartree–Fock": 0.79, "MP2": -0.132, "CCSD(T)": -0.188, "ZBL": 1.095, "Kr–C": 0.984, "Molière": 1.138}, {"distance_Å": 2.6, "r²SCAN": -0.978, "LDA": -1.394, "PBE0": -0.969, "ωB97M-V": -1.063, "Hartree–Fock": 0.243, "MP2": -0.614, "CCSD(T)": -0.687, "ZBL": 0.694, "Kr–C": 0.56, "Molière": 0.623}], "closest_approach": {"about": "The turning point of a head-on collision with that energy in the centre-of-mass frame, by interpolating each method's energies.", "values": [{"energy_eV": 1, "distance_Å": {"r²SCAN": 2.097, "LDA": 1.973, "PBE0": 2.1, "ωB97M-V": 2.075, "Hartree–Fock": 2.351, "MP2": 2.165, "CCSD(T)": 2.157, "ZBL": 2.439, "Kr–C": 2.394, "Molière": 2.443}, "formulas'_errors_in_%_of_r²SCAN's_distance": {"ZBL": 16.3, "Kr–C": 14.2, "Molière": 16.5}, "of_the_methods_but_Hartree–Fock": {"spread_in_%_of_r²SCAN's_distance": 9.1, "against_ZBL": "all stop the atoms closer together"}}, {"energy_eV": 3, "distance_Å": {"r²SCAN": 1.843, "LDA": 1.744, "PBE0": 1.844, "ωB97M-V": 1.822, "Hartree–Fock": 2.081, "MP2": 1.897, "CCSD(T)": 1.888, "ZBL": 1.99, "Kr–C": 2.013, "Molière": 2.083}, "formulas'_errors_in_%_of_r²SCAN's_distance": {"ZBL": 8.0, "Kr–C": 9.2, "Molière": 13.0}, "of_the_methods_but_Hartree–Fock": {"spread_in_%_of_r²SCAN's_distance": 8.3, "against_ZBL": "all stop the atoms closer together"}}, {"energy_eV": 10, "distance_Å": {"r²SCAN": 1.5, "LDA": 1.466, "PBE0": 1.502, "ωB97M-V": 1.5, "Hartree–Fock": 1.597, "MP2": 1.517, "CCSD(T)": 1.521, "ZBL": 1.559, "Kr–C": 1.612, "Molière": 1.7}, "formulas'_errors_in_%_of_r²SCAN's_distance": {"ZBL": 3.9, "Kr–C": 7.5, "Molière": 13.3}, "of_the_methods_but_Hartree–Fock": {"spread_in_%_of_r²SCAN's_distance": 3.6, "against_ZBL": "all stop the atoms closer together"}}, {"energy_eV": 30, "distance_Å": {"r²SCAN": 1.231, "LDA": 1.217, "PBE0": 1.232, "ωB97M-V": 1.232, "Hartree–Fock": 1.264, "MP2": 1.236, "CCSD(T)": 1.238, "ZBL": 1.217, "Kr–C": 1.269, "Molière": 1.363}, "formulas'_errors_in_%_of_r²SCAN's_distance": {"ZBL": -1.1, "Kr–C": 3.1, "Molière": 10.7}, "of_the_methods_but_Hartree–Fock": {"spread_in_%_of_r²SCAN's_distance": 1.7, "against_ZBL": "they disagree on the sign"}}, {"energy_eV": 100, "distance_Å": {"r²SCAN": 0.957, "LDA": 0.95, "PBE0": 0.957, "ωB97M-V": 0.957, "Hartree–Fock": 0.969, "MP2": 0.958, "CCSD(T)": 0.959, "ZBL": 0.893, "Kr–C": 0.932, "Molière": 1.015}, "formulas'_errors_in_%_of_r²SCAN's_distance": {"ZBL": -6.7, "Kr–C": -2.6, "Molière": 6.1}, "of_the_methods_but_Hartree–Fock": {"spread_in_%_of_r²SCAN's_distance": 0.9, "against_ZBL": "all stop the atoms farther apart"}}, {"energy_eV": 300, "distance_Å": {"r²SCAN": 0.679, "LDA": 0.675, "PBE0": 0.678, "ωB97M-V": 0.679, "Hartree–Fock": 0.683, "MP2": 0.679, "CCSD(T)": 0.679, "ZBL": 0.643, "Kr–C": 0.672, "Molière": 0.725}, "formulas'_errors_in_%_of_r²SCAN's_distance": {"ZBL": -5.3, "Kr–C": -1.0, "Molière": 6.8}, "of_the_methods_but_Hartree–Fock": {"spread_in_%_of_r²SCAN's_distance": 0.6, "against_ZBL": "all stop the atoms farther apart"}}, {"energy_eV": 1000, "distance_Å": {"r²SCAN": 0.4372, "LDA": 0.436, "PBE0": 0.4371, "ωB97M-V": 0.4373, "Hartree–Fock": 0.4384, "MP2": 0.4373, "CCSD(T)": 0.4374, "ZBL": 0.423, "Kr–C": 0.4404, "Molière": 0.456}, "formulas'_errors_in_%_of_r²SCAN's_distance": {"ZBL": -3.2, "Kr–C": 0.7, "Molière": 4.3}, "of_the_methods_but_Hartree–Fock": {"spread_in_%_of_r²SCAN's_distance": 0.3, "against_ZBL": "all stop the atoms farther apart"}}, {"energy_eV": 3000, "distance_Å": {"r²SCAN": 0.2761, "LDA": 0.2755, "PBE0": 0.276, "ωB97M-V": 0.2762, "Hartree–Fock": 0.2765, "MP2": 0.2761, "CCSD(T)": 0.2762, "ZBL": 0.2697, "Kr–C": 0.2774, "Molière": 0.2755}, "formulas'_errors_in_%_of_r²SCAN's_distance": {"ZBL": -2.3, "Kr–C": 0.5, "Molière": -0.2}, "of_the_methods_but_Hartree–Fock": {"spread_in_%_of_r²SCAN's_distance": 0.2, "against_ZBL": "all stop the atoms farther apart"}}]}, "momentum_transfer_cross_section": {"about": "The classical scattering integral of 1 − cos θ over the impact area, at that energy in the centre-of-mass frame, by our own quadrature. A calculated curve counts only where it's positive, so the pair's attraction is left out. The nuclear stopping is the energy that the moving atom loses to one at rest, integrated over the impact area, and so is that area times half its loss in a head-on collision. It's for the elements' mean masses, and leaves out electronic stopping.", "values": [{"energy_eV": 100, "area_Å²": {"r²SCAN": 3.38, "LDA": 3.33, "PBE0": 3.38, "ωB97M-V": 3.38, "Hartree–Fock": 3.47, "MP2": 3.38, "CCSD(T)": 3.39, "ZBL": 3.05, "Kr–C": 3.34, "Molière": 3.93}, "formulas'_errors_in_%_of_r²SCAN's_area": {"ZBL": -9.5, "Kr–C": -1.2, "Molière": 16.4}, "nuclear_stopping": {"P on K": {"energy_in_the_laboratory_eV": 179, "eV_Å²": {"r²SCAN": 298.0, "ZBL": 270.0}}, "K on P": {"energy_in_the_laboratory_eV": 226, "eV_Å²": {"r²SCAN": 377.0, "ZBL": 341.0}}}}, {"energy_eV": 300, "area_Å²": {"r²SCAN": 1.91, "LDA": 1.89, "PBE0": 1.91, "ωB97M-V": 1.91, "Hartree–Fock": 1.93, "MP2": 1.91, "CCSD(T)": 1.91, "ZBL": 1.65, "Kr–C": 1.8, "Molière": 2.13}, "formulas'_errors_in_%_of_r²SCAN's_area": {"ZBL": -13.5, "Kr–C": -5.6, "Molière": 11.7}, "nuclear_stopping": {"P on K": {"energy_in_the_laboratory_eV": 538, "eV_Å²": {"r²SCAN": 505.0, "ZBL": 437.0}}, "K on P": {"energy_in_the_laboratory_eV": 679, "eV_Å²": {"r²SCAN": 638.0, "ZBL": 552.0}}}}, {"energy_eV": 1000, "area_Å²": {"r²SCAN": 0.814, "LDA": 0.809, "PBE0": 0.814, "ωB97M-V": 0.815, "Hartree–Fock": 0.82, "MP2": 0.815, "CCSD(T)": 0.815, "ZBL": 0.752, "Kr–C": 0.819, "Molière": 0.918}, "formulas'_errors_in_%_of_r²SCAN's_area": {"ZBL": -7.7, "Kr–C": 0.5, "Molière": 12.7}, "nuclear_stopping": {"P on K": {"energy_in_the_laboratory_eV": 1792, "eV_Å²": {"r²SCAN": 720.0, "ZBL": 665.0}}, "K on P": {"energy_in_the_laboratory_eV": 2262, "eV_Å²": {"r²SCAN": 909.0, "ZBL": 839.0}}}}, {"energy_eV": 3000, "area_Å²": {"r²SCAN": 0.351, "LDA": 0.349, "PBE0": 0.351, "ωB97M-V": 0.351, "Hartree–Fock": 0.352, "MP2": 0.351, "CCSD(T)": 0.351, "ZBL": 0.327, "Kr–C": 0.351, "Molière": 0.361}, "formulas'_errors_in_%_of_r²SCAN's_area": {"ZBL": -6.8, "Kr–C": -0.1, "Molière": 3.0}, "nuclear_stopping": {"P on K": {"energy_in_the_laboratory_eV": 5377, "eV_Å²": {"r²SCAN": 931.0, "ZBL": 867.0}}, "K on P": {"energy_in_the_laboratory_eV": 6787, "eV_Å²": {"r²SCAN": 1180.0, "ZBL": 1090.0}}}}]}, "electronic_states": {"about": "In r²SCAN. The screening is the energy as a share of the bare nuclei's repulsion. The spin is the excess of electrons with one spin over those with the other, or 2S. Where S² is well over S(S + 1), the determinant mixes several spin states, and its spin needn't be the true ground state's. Other methods' spins are given where their lowest configuration's differs. A dipole is positive if the second atom's end is. The next configuration's energy is over the lowest's, and is given only where one that was run lies within 1 eV. It has to differ in its numbers of σ, π, δ or φ electrons, or of doubly filled orbitals.", "values": [{"distance_Å": 0.15, "screening": 0.37, "electrons": "17 σ, 13 π, 4 δ", "spin": 2, "S²": 2.0, "highest_filled_level_eV": -3.82, "dipole_D": -1.11, "spin_in_other_methods": {"LDA": 0, "ωB97M-V": 0, "CCSD(T)": 0}, "next_configuration_eV": 0.35, "starts_tried": 11}, {"distance_Å": 0.2, "screening": 0.283, "electrons": "17 σ, 13 π, 4 δ", "spin": 2, "S²": 2.0, "highest_filled_level_eV": -3.33, "dipole_D": -0.99, "spin_in_other_methods": {"ωB97M-V": 0, "CCSD(T)": 0}, "next_configuration_eV": 0.38, "starts_tried": 13}, {"distance_Å": 0.25, "screening": 0.224, "electrons": "17 σ, 13 π, 4 δ", "spin": 2, "S²": 2.0, "highest_filled_level_eV": -3.23, "dipole_D": -0.64, "next_configuration_eV": 0.62, "starts_tried": 13}, {"distance_Å": 0.3, "screening": 0.185, "electrons": "17 σ, 13 π, 4 δ", "spin": 2, "S²": 2.0, "highest_filled_level_eV": -3.11, "dipole_D": -0.71, "next_configuration_eV": 0.3, "starts_tried": 13}, {"distance_Å": 0.35, "screening": 0.153, "electrons": "18 σ, 12 π, 4 δ", "spin": 0, "S²": 0.0, "highest_filled_level_eV": -6.45, "dipole_D": 1.16, "starts_tried": 7}, {"distance_Å": 0.4, "screening": 0.124, "electrons": "18 σ, 12 π, 4 δ", "spin": 0, "S²": 0.0, "highest_filled_level_eV": -7.97, "dipole_D": 0.91, "starts_tried": 7}, {"distance_Å": 0.45, "screening": 0.101, "electrons": "18 σ, 12 π, 4 δ", "spin": 0, "S²": 0.0, "highest_filled_level_eV": -7.03, "dipole_D": 0.89, "starts_tried": 5}, {"distance_Å": 0.5, "screening": 0.0842, "electrons": "18 σ, 12 π, 4 δ", "spin": 0, "S²": 0.0, "highest_filled_level_eV": -5.88, "dipole_D": 0.96, "starts_tried": 6}, {"distance_Å": 0.6, "screening": 0.0612, "electrons": "18 σ, 12 π, 4 δ", "spin": 0, "S²": 0.0, "highest_filled_level_eV": -3.83, "dipole_D": 1.35, "starts_tried": 13}, {"distance_Å": 0.7, "screening": 0.047, "electrons": "18 σ, 13 π, 3 δ", "spin": 2, "S²": 2.01, "highest_filled_level_eV": -3.09, "dipole_D": 3.63, "spin_in_other_methods": {"LDA": 0, "PBE0": 0, "ωB97M-V": 0, "MP2": 0, "CCSD(T)": 0}, "next_configuration_eV": 0.12, "starts_tried": 19}, {"distance_Å": 0.8, "screening": 0.0367, "electrons": "18 σ, 14 π, 2 δ", "spin": 4, "S²": 6.02, "highest_filled_level_eV": -3.94, "dipole_D": 2.99, "starts_tried": 19}, {"distance_Å": 0.9, "screening": 0.028, "electrons": "18 σ, 16 π", "spin": 0, "S²": 0.0, "highest_filled_level_eV": -3.54, "dipole_D": 3.1, "next_configuration_eV": 0.41, "starts_tried": 17}, {"distance_Å": 1.0, "screening": 0.0202, "electrons": "18 σ, 16 π", "spin": 0, "S²": 0.0, "highest_filled_level_eV": -3.64, "dipole_D": 3.4, "starts_tried": 15}, {"distance_Å": 1.1, "screening": 0.0143, "electrons": "18 σ, 16 π", "spin": 0, "S²": 0.0, "highest_filled_level_eV": -3.79, "dipole_D": 3.8, "starts_tried": 11}, {"distance_Å": 1.2, "screening": 0.01, "electrons": "18 σ, 16 π", "spin": 0, "S²": 0.0, "highest_filled_level_eV": -3.95, "dipole_D": 4.24, "starts_tried": 10}, {"distance_Å": 1.3, "screening": 0.00709, "electrons": "18 σ, 16 π", "spin": 0, "S²": 0.0, "highest_filled_level_eV": -4.06, "dipole_D": 4.66, "starts_tried": 7}, {"distance_Å": 1.4, "screening": 0.00506, "electrons": "18 σ, 16 π", "spin": 0, "S²": 0.0, "highest_filled_level_eV": -4.12, "dipole_D": 5.05, "starts_tried": 7}, {"distance_Å": 1.5, "screening": 0.00366, "electrons": "18 σ, 16 π", "spin": 0, "S²": 0.0, "highest_filled_level_eV": -4.13, "dipole_D": 5.37, "starts_tried": 7}, {"distance_Å": 1.6, "screening": 0.00268, "electrons": "18 σ, 16 π", "spin": 0, "S²": 0.0, "highest_filled_level_eV": -4.11, "dipole_D": 5.65, "starts_tried": 7}, {"distance_Å": 1.8, "screening": 0.0015, "electrons": "18 σ, 16 π", "spin": 0, "S²": 0.0, "highest_filled_level_eV": -4.02, "dipole_D": 6.13, "starts_tried": 7}, {"distance_Å": 2.0, "screening": 0.000878, "electrons": "18 σ, 16 π", "spin": 0, "S²": 0.0, "highest_filled_level_eV": -3.89, "dipole_D": 6.63, "spin_in_other_methods": {"Hartree–Fock": 2}, "next_configuration_eV": 0.12, "starts_tried": 14}, {"distance_Å": 2.2, "screening": 0.000158, "electrons": "19 σ, 15 π", "spin": 2, "S²": 2.01, "highest_filled_level_eV": -3.37, "dipole_D": 7.29, "next_configuration_eV": 0.72, "starts_tried": 17}, {"distance_Å": 2.4, "screening": -0.000337, "electrons": "19 σ, 15 π", "spin": 2, "S²": 2.01, "highest_filled_level_eV": -3.14, "dipole_D": 8.11, "next_configuration_eV": 0.32, "starts_tried": 18}, {"distance_Å": 2.6, "screening": -0.00062, "electrons": "19 σ, 15 π", "spin": 2, "S²": 2.01, "highest_filled_level_eV": -2.94, "dipole_D": 8.94, "next_configuration_eV": 0.01, "starts_tried": 18}]}, "convergence_with_the_basis": [{"distance_Å": 0.3, "r²SCAN_eV": {"double_zeta": 2547.9, "triple_zeta": 2524.1, "quadruple_zeta": 2522.1}, "triple_over_quadruple_in_%": 0.1}, {"distance_Å": 0.7, "r²SCAN_eV": {"double_zeta": 280.0, "triple_zeta": 275.5, "quadruple_zeta": 275.2}, "triple_over_quadruple_in_%": 0.1}, {"distance_Å": 1.2, "r²SCAN_eV": {"double_zeta": 35.05, "triple_zeta": 34.32, "quadruple_zeta": 34.25}, "triple_over_quadruple_in_%": 0.2}, {"distance_Å": 1.8, "r²SCAN_eV": {"double_zeta": 3.623, "triple_zeta": 3.427, "quadruple_zeta": 3.404}, "triple_over_quadruple_in_%": 0.7}], "against_VASP": {"about": "How close VASP's PAW files can come. These are other runs than those above: r²SCAN without spin and with Fermi smearing of 0.3 eV, for the pair and its atoms, so that both codes treat spin and occupations alike. The values are free energies. VASP had its PBE-made files, a cubic box of 11 Å and the stated cutoff. Its error is against PySCF with all electrons, and includes those of its frozen cores, its overlapping spheres, its cutoff and its box, and that of PySCF's basis. The box's reached 3.5% in tests with Cs, at 3 eV. VASP's error is given as a percentage only where the all-electron repulsion is over 3 eV. A null is a run that didn't converge or finish, as VASP's may not where its spheres overlap far.", "values": [{"distance_Å": 0.7, "all_electrons_eV": 274.1, "VASP_eV": {"P and K_pv at 400 eV": 130.1, "P and K_sv at 400 eV": 191.1, "P_h and K_sv_GW at 900 eV": 238.4}, "error_in_%": {"P and K_pv at 400 eV": -52.5, "P and K_sv at 400 eV": -30.3, "P_h and K_sv_GW at 900 eV": -13.0}}, {"distance_Å": 0.8, "all_electrons_eV": 188.3, "VASP_eV": {"P and K_pv at 400 eV": 83.02, "P and K_sv at 400 eV": 128.9, "P_h and K_sv_GW at 900 eV": 163.1}, "error_in_%": {"P and K_pv at 400 eV": -55.9, "P and K_sv at 400 eV": -31.6, "P_h and K_sv_GW at 900 eV": -13.4}}, {"distance_Å": 0.9, "all_electrons_eV": 126.3, "VASP_eV": {"P and K_pv at 400 eV": 54.44, "P and K_sv at 400 eV": 87.91, "P_h and K_sv_GW at 900 eV": 110.0}, "error_in_%": {"P and K_pv at 400 eV": -56.9, "P and K_sv at 400 eV": -30.4, "P_h and K_sv_GW at 900 eV": -13.0}}, {"distance_Å": 1.0, "all_electrons_eV": 81.65, "VASP_eV": {"P and K_pv at 400 eV": 37.33, "P and K_sv at 400 eV": 60.07, "P_h and K_sv_GW at 900 eV": 73.51}, "error_in_%": {"P and K_pv at 400 eV": -54.3, "P and K_sv at 400 eV": -26.4, "P_h and K_sv_GW at 900 eV": -10.0}}, {"distance_Å": 1.1, "all_electrons_eV": 52.09, "VASP_eV": {"P and K_pv at 400 eV": 26.9, "P and K_sv at 400 eV": 41.1, "P_h and K_sv_GW at 900 eV": 48.79}, "error_in_%": {"P and K_pv at 400 eV": -48.4, "P and K_sv at 400 eV": -21.1, "P_h and K_sv_GW at 900 eV": -6.3}}, {"distance_Å": 1.2, "all_electrons_eV": 33.23, "VASP_eV": {"P and K_pv at 400 eV": 20.13, "P and K_sv at 400 eV": 28.15, "P_h and K_sv_GW at 900 eV": 32.14}, "error_in_%": {"P and K_pv at 400 eV": -39.4, "P and K_sv at 400 eV": -15.3, "P_h and K_sv_GW at 900 eV": -3.3}}, {"distance_Å": 1.3, "all_electrons_eV": 21.31, "VASP_eV": {"P and K_pv at 400 eV": 15.35, "P and K_sv at 400 eV": 19.23, "P_h and K_sv_GW at 900 eV": 21.03}, "error_in_%": {"P and K_pv at 400 eV": -28.0, "P and K_sv at 400 eV": -9.7, "P_h and K_sv_GW at 900 eV": -1.3}}, {"distance_Å": 1.4, "all_electrons_eV": 13.75, "VASP_eV": {"P and K_pv at 400 eV": 11.68, "P and K_sv at 400 eV": 13.08, "P_h and K_sv_GW at 900 eV": 13.72}, "error_in_%": {"P and K_pv at 400 eV": -15.0, "P and K_sv at 400 eV": -4.9, "P_h and K_sv_GW at 900 eV": -0.2}}, {"distance_Å": 1.5, "all_electrons_eV": 8.92, "VASP_eV": {"P and K_pv at 400 eV": 8.748, "P and K_sv at 400 eV": 8.821, "P_h and K_sv_GW at 900 eV": 8.938}, "error_in_%": {"P and K_pv at 400 eV": -1.9, "P and K_sv at 400 eV": -1.1, "P_h and K_sv_GW at 900 eV": 0.2}}, {"distance_Å": 1.6, "all_electrons_eV": 5.79, "VASP_eV": {"P and K_pv at 400 eV": 6.386, "P and K_sv at 400 eV": 5.891, "P_h and K_sv_GW at 900 eV": 5.814}, "error_in_%": {"P and K_pv at 400 eV": 10.3, "P and K_sv at 400 eV": 1.7, "P_h and K_sv_GW at 900 eV": 0.4}}, {"distance_Å": 1.8, "all_electrons_eV": 2.303, "VASP_eV": {"P and K_pv at 400 eV": 3.038, "P and K_sv at 400 eV": 2.451, "P_h and K_sv_GW at 900 eV": 2.33}}, {"distance_Å": 2.0, "all_electrons_eV": 0.495, "VASP_eV": {"P and K_pv at 400 eV": 0.961, "P and K_sv at 400 eV": 0.606, "P_h and K_sv_GW at 900 eV": 0.527}}]}, "notes_on_the_results": {"doubts": ["At 0.15, 0.2 Å a coupled-cluster amplitude is over 0.25, so one determinant describes the pair poorly, and MP2 and CCSD(T) are less sure there."]}, "run_times": ["a free atom's levels in PySCF, in r²SCAN and then Hartree–Fock, to choose its frozen core, 2 runs (1 atoms): 3 s each on 16 vCPUs (AMD EPYC).", "all-electron runs of a free atom in PySCF: a search of its configurations in r²SCAN, and then LDA, PBE0, ωB97M-V, Hartree–Fock, MP2 and CCSD(T), 2 runs (1 atoms): 8 to 16 s each on 16 vCPUs (AMD EPYC).", "all-electron runs of the pair at each distance in PySCF: a search of its configurations in r²SCAN, and then LDA, PBE0, ωB97M-V, Hartree–Fock, MP2 and CCSD(T) (2 atoms): 1,734 s on 16 vCPUs (AMD EPYC).", "a search of the pair's configurations, in all-electron Hartree–Fock in PySCF (2 atoms): 142 s on 16 vCPUs (AMD EPYC).", "all-electron r²SCAN single points without spin in PySCF, of the pair and its atoms (2 atoms): 21 s on 16 vCPUs (AMD EPYC)."]}